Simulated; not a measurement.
{"formula": "Cs5IBr4", "space_group": "I4/mmm", "property": "Bader charges", "method": {"name": "r²SCAN+rVV10, with Bader's analysis of the density", "program": "our DFT code", "known_error": "In our tests on over 100 crystals, our DFT code's and VASP's mean charges of an element differed by 0.01 e in the median, and by about 0.3 e at most, in perchlorates, where our DFT code's match a calculation with all the electrons."}, "notes": ["A Bader charge is not an oxidation state: in a salt it's usually smaller, and in an alloy it also counts how the atoms share the space.", "Our own script averages the atoms' charges, and gives any maximum of the density on a bond between two like atoms of a non-metal or metalloid to those atoms.", "The values leave out spin–orbit coupling.", "The remaining notes are on the crystal's structure and ground state.", "The gap of a halide in r²SCAN+rVV10 is typically 25 to 35% too narrow, by our tests.", "With spin–orbit coupling a gap in r²SCAN+rVV10 is usually too narrow, so it needn't be nearer the real one than the gap without."], "structure": {"cell": {"a": 5.186, "c": 36.552}, "sites": [["Cs", "2a", 0, 0, 0], ["Cs", "4e", 0, 0, 0.2], ["Cs", "4e", 0, 0, 0.3965], ["I", "2b", 0, 0, 0.5], ["Br", "4e", 0, 0, 0.1009], ["Br", "4e", 0, 0, 0.2985]], "relaxed_in": "r²SCAN+rVV10", "starting_structure": "a calculated one from the Alexandria database"}, "values": {"mean_charges_e": {"Cs": 0.83, "I": -0.79, "Br": -0.84}, "mean_basin_volumes_Å3": {"Cs": 41.4, "I": 59.4, "Br": 49.9}}, "ground_state": {"method": "r²SCAN+rVV10", "program": "our DFT code", "energy_above_hull_meV_per_atom": 51, "magnetic_order": "none"}, "notes_on_the_results": {"notes": ["The basins leave out 5% of the cell, where the density is under 0.001 electrons per bohr³."]}, "run_times": {"this_property": ["Our DFT code, r²SCAN+rVV10 single point with Bader charges (10 atoms, 81 k-points): 41 s on 4 vCPUs (Intel Xeon)."]}}